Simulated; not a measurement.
{"step": "CH3C(O)CHC(CH2)O* + O* → CH2C(O)CHC(CH2)O* + OH*", "face": "Ru(10-11)", "about": "Part of a network of reactions for the thermal atomic layer deposition of Ru on itself. The slab was cut from the crystal at rev-vdW-DF2's lattice (a = 2.711, c = 4.276 Å), and is 6.5 Å thick, with its lowest 50% of atoms held. In rev-vdW-DF2 its surface energy is 10% above that of the lowest face that was tried, (0001). In rev-vdW-DF2's tests of this slab with Cl, CO and an adatom, a finer k-mesh than the energies' moved an energy of adsorption by up to 0.02 eV (1.0%), a wider cell (where the site was the same) by 0.008 eV (0.4%), and more held layers by 0.09 eV (4.8%), where the percentages are of those energies' mean size.", "method": "Plane-wave PAW DFT in our DFT code. rev-vdW-DF2 made the structures and vibrations, from starts that learned potentials proposed, and r²SCAN+rVV10, optB88-vdW and RPBE are single points on those structures. optB88-vdW is close kin to rev-vdW-DF2, so their agreement shows little, and RPBE has no dispersion, so it binds large fragments too weakly. A star marks what is adsorbed. Each fragment is alone in its cell on a clean face, where a film that grows is crowded and rough. Energies are electronic, with no zero-point energy unless they say so. The slab is Ru56, with its lowest 28 atoms held, in a cell of 0.93 nm² by 25 Å, with a dipole correction. Its k-mesh is 2×2 shifted for structures and 3×3 for energies, which are extrapolated from a Gaussian smearing of 0.2 eV. Each energy had a search for lower electronic states. rev-vdW-DF2's also tested for a magnet, and the other methods have spin only where it found one. Wavenumbers are with the slab held still, so by the reduced mass the stretch of a bond to one of its atoms is too low, by up to about half where that atom is much the lighter. Reactants and products are each at their lowest found, and apart, from runs that aren't among those timed here. Atoms count as bonded within 1.22 times the sum of their covalent radii plus 0.1 Å, and hollows of different stacking aren't told apart.", "search": "The learned potential PET-MAD began 18 scans and 40 guesses with the bonds half made, and refined the lowest, which it also tried at 24 other places. Another learned potential climbed from 32 copies of the lowest tops. DFT tried 3 of the lowest paths, and a lower one may exist. Moves between sites and conformers are taken to be faster than the step. One calculator jumped between all these structures, which is the likely cause of any warning on its trajectory's energy.", "known_errors": ["Against 15 barriers of small molecules on Ru, Rh, Ir and NiAl, derived from measurements (three are those of functionals that match molecular beams, one of them RPBE), the mean absolute error was 0.41 eV (46% of the mean size) in rev-vdW-DF2, 0.50 (55%) in r²SCAN+rVV10, 0.35 (39%) in optB88-vdW and 0.16 (18%) in RPBE. On average rev-vdW-DF2 put the 7 from the gas 0.56 eV (77%) too low, the 5 splittings on the surface 0.29 eV (31%) too low and the 3 recombinations 0.28 eV (22%) too high. In rev-vdW-DF2, 29 differences between them of over 0.2 eV (0.87 on average) were 58% off, and 86% had the right sign. So rev-vdW-DF2 missed our pass mark (0.2 eV and 25%, with differences under 50% off and 85% right in sign). RPBE met it. Trends between faces are barely tested. No measured case had a halogen, a precursor or a large ligand, or was on Mo or a silicide.", "A random 162 steps were searched again on PET-MAD alone, about three times as hard and from another seed. In rev-vdW-DF2 its top was over 0.1 eV lower (about 14% of a typical barrier) in 24, and that much higher in 11. Only 10 of the lower ones were converged saddles that lead to the products, and those were at most 0.5 eV lower.", "As a test of the program alone, VASP made r²SCAN+rVV10 single points on the same structures for 1099 steps of smaller fragments without spin. Its barriers differed from our DFT code's by a mean 0.004 eV (0.6% of their mean size), and by at most 0.03."], "outcome": "The top is a saddle that was converged on DFT's forces, with a negative curvature along its mode. DFT relaxations from its two sides gave the structures before and after it. Those could stop at 0.05 eV/Å, so either may be a shelf and no true minimum.", "top_above_the_reactants_eV": {"rev-vdW-DF2": 1.03, "r²SCAN+rVV10": 1.01, "optB88-vdW": 1.15, "RPBE": 1.28, "range": "0.27 eV, 24% of their mean size (0.14 eV without RPBE)"}, "reaction_energy_eV": {"rev-vdW-DF2": 0.09, "r²SCAN+rVV10": -0.04, "optB88-vdW": 0.13, "RPBE": 0.31, "range": "0.35 eV, 246% of their mean size (0.17 eV without RPBE)", "signs": "differ"}, "rates": {"about": "By transition-state theory, at kT/h over the highest in free energy of the top and the two sides, with no tunnelling, diffusion or count of equivalent paths. Where two fragments meet, a constant is per site, and is to be multiplied by both coverages. The adsorbate's atoms vibrate harmonically on a rigid slab, with imaginary modes and those under 50 cm⁻¹ raised to that, which understates the entropy of what is loosely bound.", "°C": [200, 300, 400], "forward": {"rev-vdW-DF2_zero_point_change_to_the_top_eV": -0.17, "rev-vdW-DF2_prefactor_over_the_top_at_300_°C_per_s": "3.4e+12", "log10_rate_constant_per_s": {"rev-vdW-DF2": [3.3, 4.9, 6.1], "r²SCAN+rVV10": [3.5, 5.1, 6.3], "optB88-vdW": [2.1, 3.9, 5.3], "RPBE": [0.7, 2.8, 4.3], "range": [2.8, 2.3, 2.0], "range_without_RPBE": [1.4, 1.2, 1.0]}}, "backward": {"rev-vdW-DF2_zero_point_change_to_the_top_eV": -0.16, "rev-vdW-DF2_prefactor_over_the_top_at_300_°C_per_s": "5.2e+12", "log10_rate_constant_per_s": {"rev-vdW-DF2": [4.3, 5.8, 6.9], "r²SCAN+rVV10": [3.2, 4.9, 6.1], "optB88-vdW": [3.6, 5.2, 6.3], "RPBE": [4.1, 5.6, 6.7], "range": [1.1, 0.9, 0.8], "range_without_RPBE": [1.1, 0.9, 0.8]}}}, "in_rev-vdW-DF2": {"apart": {"CH3C(O)CHC(CH2)O*": "C to 1 Ru (×4); O to 2 Ru (×2)", "O*": "O to 3 Ru", "CH2C(O)CHC(CH2)O*": "C to 1 Ru (×4); O to 1 Ru; O to 2 Ru", "OH*": "O to 3 Ru"}, "along_the_path": {"before": {"eV_against_the_top_on_the_structures_mesh": -0.86, "parting_C9–H11_Å": 1.16, "forming_H11–O14_Å": 2.33, "bonded": "C to 1 Ru (×3); O to 1 Ru; C to 2 Ru; H to 1 Ru; O to 2 Ru; O to 3 Ru"}, "top": {"eV_against_the_top_on_the_structures_mesh": 0.0, "parting_C9–H11_Å": 1.5, "forming_H11–O14_Å": 1.33, "bonded": "C to 1 Ru (×4); O to 1 Ru; O to 2 Ru (×2)"}, "after": {"eV_against_the_top_on_the_structures_mesh": -0.86, "parting_C9–H11_Å": 3.08, "forming_H11–O14_Å": 0.97, "bonded": "C to 1 Ru (×4); O to 1 Ru; O to 2 Ru; O to 3 Ru"}}, "at_the_top": {"bonds_to_the_slab_Å": {"C1–Ru(s)": [2.19], "O5–Ru(s)": [2.02], "C6–Ru(s)": [2.14], "C8–Ru(s)": [2.32], "C9–Ru(s)": [2.27], "O13–Ru(s)": [2.11, 2.15], "O14–Ru(s)": [2.03, 2.05]}, "own_bonds_Å": {"C1–C4": 1.44, "C4–O5": 1.32, "C4–C6": 1.46, "C6–C8": 1.47, "C8–C9": 1.47, "C8–O13": 1.39}, "bader_charge_e": -1.8, "bader_charges_e": {"C1": -0.16, "C4": 0.62, "O5": -1.05, "C6": -0.13, "C8": 0.42, "C9": -0.22, "O13": -1.0, "O14": -0.93}, "work_function_eV": {"clean": 5.2, "with_it": 4.75}, "d_band_centre_of_the_bonded_atoms_when_clean_eV": -1.38, "largest_move_of_a_slab_atom_Å": 0.14, "wavenumbers_cm-1": "1492i 136 143 181 224 274 281 311 338 346 387 404 426 457 495 525 546 599 632 651 679 740 772 852 885 906 921 981 1039 1147 1200 1223 1270 1305 1360 1377 1414 2970 3003 3032 3062 3087", "structure_Å": "C1 0.00 0.00 2.23; H2 1.00 -0.03 2.67; H3 -0.65 0.79 2.61; C4 -0.61 -1.29 2.04; O5 0.14 -2.38 2.03; C6 -2.06 -1.42 1.86; H7 -2.68 -0.63 2.30; C8 -2.72 -2.71 1.67; C9 -2.21 -4.01 2.10; H10 -1.33 -3.93 2.74; H11 -1.54 -5.18 1.44; H12 -3.01 -4.64 2.50; O13 -4.10 -2.61 1.53; O14 -0.85 -6.32 1.37; Ru(s) 0.28 0.21 0.07; Ru(s) 0.35 -2.58 0.04; Ru(s) -2.01 -1.18 -0.26; Ru(s) -2.00 -3.94 -0.16; Ru(s) -4.69 -3.98 0.04; Ru(s) -4.67 -1.15 0.06; Ru(s) -2.00 -6.64 -0.30; Ru(s) 0.29 -5.34 0.01"}}, "run_times": ["a search for a fragment's poses with the learned potential PET-MAD (69 atoms): 512 s on 16 vCPUs (AMD EPYC).", "a search for a step's saddles with the learned potential PET-MAD (70 atoms): 1,092 s on 16 vCPUs (Intel Xeon).", "rev-vdW-DF2 search for a saddle and its ends in our DFT code, with the learned potential PET-MAD choosing the steps (70 atoms): 774 s on 16 vCPUs (Intel Xeon).", "rev-vdW-DF2 relaxation of a slab in our DFT code (56 atoms): 27 s on 16 vCPUs (AMD EPYC).", "rev-vdW-DF2 single point on a slab in our DFT code, with a search for lower electronic states, 3 runs (56 to 70 atoms): 19 to 386 s each on 16 vCPUs (AMD EPYC).", "r²SCAN+rVV10 single point on a slab in our DFT code, with a search for lower electronic states, 2 runs (56 to 70 atoms): 107 to 647 s each on 16 vCPUs (AMD EPYC, Intel Xeon).", "optB88-vdW single point on a slab in our DFT code, with a search for lower electronic states, 2 runs (56 to 70 atoms): 68 to 282 s each on 16 vCPUs (Intel Xeon).", "RPBE single point on a slab in our DFT code, with a search for lower electronic states, 2 runs (56 to 70 atoms): 29 to 38 s each on 16 vCPUs (AMD EPYC, Intel Xeon).", "searches for saddles and their ends with a learned potential, and not DFT (70 atoms): 18 s on one shared H100.", "rev-vdW-DF2 force constants of an adsorbate by finite differences in our DFT code, 3 runs (70 atoms): 290 to 1,241 s each on 16 vCPUs (AMD EPYC, Intel Xeon)."]}